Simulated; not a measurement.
{"formula": "BaLaCuTeSeS", "space_group": "Pnma", "property": "band gap", "method": {"name": "HSE06, without phonons or spin–orbit coupling, but for the values that name the coupling", "program": "dft", "known_error": "In our tests on 80 compounds of Cu or Ag, HSE06 missed the measured gap by 0.35 eV on average, and was usually too narrow."}, "notes": ["The change that spin–orbit coupling makes to the gap is from HSE06 made self-consistent with it."], "caution": "The crystal's structure or ground state is in some doubt; see the notes after the results.", "values": {"band_gap_eV": 1.56, "gap_type": "direct", "valence_top_at": "Γ", "conduction_bottom_at": "Γ", "least_direct_gap_eV": 1.56, "band_gap_with_spin_orbit_eV": 1.48, "least_direct_gap_with_spin_orbit_eV": 1.48}, "structure": {"cell": {"a": 11.739, "b": 4.419, "c": 12.451}, "sites": [["Ba", "4c", 0.208, 0.25, 0.0163], ["La", "4c", 0.0135, 0.25, 0.6866], ["Cu", "4c", 0.2452, 0.25, 0.2874], ["Te", "4c", 0.4494, 0.25, 0.3663], ["Se", "4c", 0.1028, 0.25, 0.4359], ["S", "4c", 0.2715, 0.25, 0.706]], "relaxed_in": "r²SCAN+rVV10", "starting_structure": "a calculated one from the Open Quantum Materials Database"}, "ground_state": {"method": "r²SCAN+rVV10", "program": "dft", "energy_above_hull_meV_per_atom": 70, "band_gap_eV": 1.03, "band_gap_with_spin_orbit_eV": 0.99, "magnetic_order": "none"}, "notes_on_the_results": {"notes": ["The remaining notes are on the crystal's structure and ground state.", "Started from a learned potential's guess instead, DFT relaxes the crystal into another form, with space group Pnma and 27.81 Å³ per atom, which is 42 meV per atom lower, and which the energy above the hull doesn't count."]}, "run_times": {"this_property": ["HSE06 single point with band energies (24 atoms, 20 k-points, bands at 4 k-points): 88 s on 32 vCPUs (Intel Xeon).", "HSE06 single point (24 atoms, 6 k-points): 17 s on 16 vCPUs (AMD EPYC).", "HSE06+SOC single point (24 atoms, 6 k-points): 2.7 min on 32 vCPUs (Intel Xeon).", "Together these used 2.3 vCPU-hours."]}}